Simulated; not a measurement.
{"formula": "HfZrAg6", "space_group": "Pmm2", "property": "Bader charges", "method": {"name": "r²SCAN, with Bader's analysis of the density", "program": "our DFT code", "known_error": "In our tests on over 100 crystals, our DFT code's and VASP's mean charges of an element differed by 0.01 e in the median, and by about 0.3 e at most, in perchlorates, where our DFT code's match a calculation with all the electrons."}, "notes": ["A Bader charge is not an oxidation state: in a salt it's usually smaller, and in an alloy it also counts how the atoms share the space.", "Our own script averages the atoms' charges, and gives any maximum of the density on a bond between two like atoms of a non-metal or metalloid to those atoms.", "Electrons between the atoms, as in an electride, count as an atom's unless the density has a maximum there.", "The values leave out spin–orbit coupling."], "structure": {"cell": {"a": 4.831, "b": 6.045, "c": 4.957}, "sites": [["Hf", "1a", 0, 0, 0], ["Zr", "1d", 0.5, 0.5, 0.3141], ["Ag", "1b", 0, 0.5, 0.984], ["Ag", "1c", 0.5, 0, 0.3259], ["Ag", "2g", 0, 0.2508, 0.4932], ["Ag", "2h", 0.5, 0.2445, 0.821]], "relaxed_in": "r²SCAN", "starting_structure": "a calculated one from the Open Quantum Materials Database"}, "values": {"mean_charges_e": {"Hf": 1.68, "Zr": 1.64, "Ag": -0.55}, "mean_basin_volumes_Å3": {"Hf": 14.6, "Zr": 14.6, "Ag": 19.3}}, "ground_state": {"method": "r²SCAN", "program": "our DFT code", "energy_above_hull_meV_per_atom": 60, "magnetic_order": "none"}, "run_times": {"this_property": ["Our DFT code, r²SCAN single point with Bader charges (8 atoms, 588 k-points): 1.7 min on 4 vCPUs (Intel Xeon)."]}}